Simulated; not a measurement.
{"formula": "SrEu2(AsO4)2", "space_group": "R-3m", "property": "effective masses", "method": {"name": "r²SCAN without spin–orbit coupling or phonons, as the bare bands' conductivity masses, averaged over each edge's carriers at 300 K", "program": "The DFT code and BoltzTraP2 26.3.1", "known_error": "Our tests don't cover masses that fail their checks, or that are from a gap under 0.1 eV."}, "notes": ["Carrier masses, by BoltzTraP2 on the DFT code's bands in r²SCAN without spin–orbit coupling, whose gap is 0.33 eV. They are averaged over the carriers in all of a band edge's valleys at 300 K, with one relaxation time. Below, k is in the reciprocal axes of the conventional cell. The figures in these notes are only a guide, and aren't given as values.", "Values are capped at 50 mₑ. A heavier mass is only rough, and the interpolation's noise can make it far too light.", "r²SCAN puts europium's filled 4f states too high, so the holes here may be theirs where a real crystal's aren't.", "The remaining notes are on the crystal's structure and ground state.", "r²SCAN can make the volume of a compound of divalent Eu 5% too small.", "r²SCAN puts europium's filled 4f states too high, so the real gap may be much wider than r²SCAN's.", "r²SCAN can choose the wrong magnetic order, or give one to a crystal that really has none."], "caution": "Some of these results are doubtful; see the notes after them.", "values": {"electron_mass_mₑ": null, "hole_mass_mₑ": null}, "structure": {"cell": {"a": 5.581, "c": 20.019}, "sites": [["Sr", "3a", 0, 0, 0], ["Eu", "6c", 0, 0, 0.2023], ["As", "6c", 0, 0, 0.4061], ["O", "6c", 0, 0, 0.3222], ["O", "18h", 0.1652, 0.8348, 0.5656]], "relaxed_in": "r²SCAN", "starting_structure": "a calculated one, made by putting other elements into a structure from the Materials Project or the Crystallography Open Database and relaxing it with the learned potential PET-OMat"}, "ground_state": {"method": "r²SCAN", "program": "dft", "energy_above_hull_meV_per_atom": 52, "magnetic_order": "ferromagnetic", "kind_of_order_is_decided_in_this_method": false}, "notes_on_the_results": {"notes": ["Electrons, whose edge lies at Γ: 0.44 mₑ in the ab plane and 0.39 along c, with a harmonic mean of 0.42. Their density-of-states mass, that of one band with both spins which would hold as many carriers as all their valleys do, is 0.26 mₑ. At the edge's own wavevector, the next band of its spin lies 1.05 eV higher. Among the states within 0.1 eV of the edge, that vertical distance falls to about 0.96 eV. The other spin's edge lies about 0.23 eV higher.", "Holes, whose edge lies at the zone-boundary point k = (0, 0.5, 1): 160 mₑ in the ab plane and 200 along c, with a harmonic mean of 170. Their density-of-states mass, that of one band with both spins which would hold as many carriers as all their valleys do, is 50 mₑ. At the edge's own wavevector, the next band of its spin lies 0.02 eV lower. Among the states within 0.1 eV of the edge, that vertical distance falls to zero. The other spin's edge lies about 4.57 eV lower.", "These masses aren't settled, since they fail our usual checks: the holes' interpolated slopes are too far from the calculated ones.", "The remaining notes are on the crystal's structure and ground state.", "Going by its formulas, the lowest mixture of competing phases holds more trivalent Eu than the crystal does. r²SCAN binds that ion too weakly, and so puts the crystal too low against that mixture.", "The magnetic order is undecided, since the lowest states are too close to rank with confidence.", "The gap depends on the order: in r²SCAN and on the same k-points, another state, with opposed spins and no net moment, has a gap that is 0.11 eV wider."]}, "run_times": {"this_property": ["r²SCAN single point with band energies, 9 runs (13 atoms, 242 k-points, spin-polarised): from 10 s (bands at 22 k-points) to 44 s (bands at 320 k-points) on 16 vCPUs (Intel Xeon), summing to 3.5 min.", "r²SCAN single point with band energies (13 atoms, 242 k-points, bands at 1 k-point, spin-polarised): 28 s on 4 vCPUs (Intel Xeon).", "BoltzTraP2, band interpolation and Boltzmann transport (13 atoms, 16 bands, 144 irreducible k-points): 16 s on 4 vCPUs (AMD EPYC).", "Together these used 59 vCPU-minutes."]}}